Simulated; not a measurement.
{"formula": "InGaP2", "space_group": "I-42d", "property": "point defect", "of": {"defect": "Ga on In's site"}, "method": {"name": "r²SCAN supercell at one k-point, searched from several starting structures in PBEsol, corrected for its size, and set against HSE06's band edges", "program": "VASP 6.6.1, with our DFT code for the band edges and the permittivity, and pydefect 0.10.1 for the correction", "known_error": "This sort of defect wasn't checked systematically, but donors' levels deeper than 0.1 eV were 0.4 eV from measured ones on average, and anion vacancies' 0.6 eV; formation energies were 0.5 eV off for Schottky and Frenkel pairs, nearly all in halides, and a like calculation of neutral oxygen vacancies was 0.8 eV off."}, "notes": ["Charges from +2 to −2 were calculated, in a supercell of 48 atoms whose images lie 10.6 Å apart. There, at one mean-value k-point, away from Γ, VASP relaxed 16 defect structures with PBEsol, and then, with r²SCAN, the best at each charge that the defect held. A relaxation stops, often at its first step in the second functional, once it is predicted to gain under 4 meV more in the first or 8 meV in the second, and that gain is counted. One that runs out of steps may have up to 50 meV left. The size correction (after Kumagai and Oba) uses a static permittivity of 12.1 to 12.2 by axis.", "An electron that might trap itself beside it wasn't sought. Only the nearest neighbours are listed, so longer bonds may be left out.", "The remaining notes are on the crystal's structure and ground state.", "The gap in r²SCAN is typically 20 to 30% too narrow, by our tests."], "caution": "Some of these results are doubtful; see the notes after them.", "values": {"host_band_gap_eV": 1.97, "stable_charges": [0], "transition_levels": [], "formation_energy_with_fermi_level_at_valence_band_top_eV": {"0": 0.11}, "formation_energy_with_fermi_level_in_mid_gap_eV": 0.11, "growth_for_these_energies": {"favours_the_defect": "most", "chemical_potentials_from_elements_at_0_K_eV": {"Ga": -1.05, "In": -0.76}, "in_equilibrium_with": ["the phases into which the crystal would decompose, in its place", "solid GaP from the Materials Project"]}}, "structure": {"cell": {"a": 5.69, "c": 11.279}, "sites": [["In", "4a", 0, 0, 0], ["Ga", "4b", 0, 0, 0.5], ["P", "8d", 0.2771, 0.25, 0.125]], "relaxed_in": "r²SCAN", "starting_structure": "a calculated one from the Alexandria database"}, "ground_state": {"method": "r²SCAN", "program": "our DFT code", "energy_above_hull_meV_per_atom": 12, "magnetic_order": "none"}, "notes_on_the_results": {"notes": ["Aligned by the mean electrostatic potential, HSE06's valence-band top lies 0.25 eV below r²SCAN's, and its conduction-band bottom 0.13 eV above r²SCAN's, whose gap is 1.59 eV with the supercell's settings. Unless it is said below, a deep level stays put while those edges move, so its depth changes by that edge's shift.", "The defect is neutral at every Fermi level, with no level in the gap.", "At a charge of 0, it has 4 P at 2.40 Å, where In had 4 P at 2.55 Å.", "These energies put the crystal 12 meV per atom above its competing phases of other formulas, which is within the functional's error, so it is taken as level with them, which narrows the chemical potentials' range or fixes them.", "With the Fermi level at the valence-band top, the formation energy is 1.55 eV at a charge of +2 and 5.70 eV at −2. By these runs those charges are never stable, and in a larger cell the defect may not keep them.", "The remaining notes are on the crystal's structure and ground state.", "Learned potentials relaxed some other structures of this formula and put them higher, and DFT didn't calculate them, so one may still be lower."]}, "run_times": {"this_property": ["Our DFT code, r²SCAN single point (8 atoms, 75 k-points): 7 s on 4 vCPUs (AMD EPYC).", "Our DFT code, HSE06 single point with band energies (8 atoms, 75 k-points, bands at 3 k-points): 41 s on 16 vCPUs (Intel Xeon).", "Our DFT code, r²SCAN single point with band energies (8 atoms, 5×5×5 k-mesh, bands at 4 k-points): 5 s on 4 vCPUs (AMD EPYC).", "Our DFT code, r²SCAN DFPT Γ-point phonons, permittivity and Born charges with their ground state (8 atoms, 75 k-points, 8×8×8 k-mesh for the density and further k-points of its own for the field's response): 34 s on 16 vCPUs (AMD EPYC).", "pydefect, finite-size charge corrections, 15 runs: 2 s each on 4 vCPUs (Intel Xeon), summing to 30 s.", "Its runs, timed or not, include those on the perfect crystal, and any on an element, but not those behind its hull of competing phases."]}}